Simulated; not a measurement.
{"formula": "Na2MnSn2S6", "space_group": "C2/m", "property": "electric field gradients and quadrupole couplings", "method": {"name": "r²SCAN", "program": "dft", "known_error": "In our tests on 74 crystals, none a known magnet or with a U, 83 quadrupole couplings lay typically 10% from the measured ones, but small ones can be far off, and in four salts with nearly degenerate d orbitals Fe's Mössbauer splittings were mostly 1.6 to 3 times too large."}, "notes": ["The gradients are for atoms at rest. Vzz is the tensor's principal value of largest size. A coupling is the size of eQVzz/h, for the isotope's tabulated quadrupole moment Q (Stone, IAEA, INDC(NDS)-0833, 2021). A site's number counts its element's sites in the structure's order.", "Spin–orbit coupling is left out, which can move the gradients at and beside Sn. In our tests it moved some heavy elements' by next to nothing, and Bi's in Bi₂Se₃ by over half.", "The gradients are those of the magnetic state, whose order, uneven filling of the orbitals or slight distortion can give a site a gradient or an asymmetry that the structure's symmetry forbids. Where it makes a site's atoms differ, the largest is given. An NQR line leaves out the hyperfine field of that order, which would split it.", "The remaining notes are on the crystal's structure and ground state.", "r²SCAN can choose the wrong magnetic order, or give one to a crystal that really has none."], "caution": "The crystal's structure or ground state is in some doubt; see the notes after the results.", "structure": {"cell": {"a": 6.448, "b": 11.168, "c": 7.104, "beta": 107.74}, "sites": [["Na", "4g", 0, 0.1646, 0], ["Mn", "2c", 0, 0, 0.5], ["Sn", "4h", 0, 0.332, 0.5], ["S", "4i", 0.2668, 0, 0.2925], ["S", "8j", 0.2395, 0.171, 0.7141]], "relaxed_in": "r²SCAN", "starting_structure": "a calculated one from the Alexandria database"}, "values": {"sites": {"Na": {"Vzz_1e21_V_per_m2": -0.38, "asymmetry": 0.33, "Vzz_axis": "at 42° to its shortest bond (to S)", "isotope": "23Na", "quadrupole_coupling_size_MHz": 0.957, "highest_NQR_line_MHz": 0.487}, "Mn": {"Vzz_1e21_V_per_m2": -1.69, "asymmetry": 0.01, "isotope": "55Mn", "quadrupole_coupling_size_MHz": 13.5, "highest_NQR_line_MHz": 4.05}, "Sn": {"Vzz_1e21_V_per_m2": 3.15, "asymmetry": 0.09}, "S1": {"Vzz_1e21_V_per_m2": -8.38, "asymmetry": 0.54, "isotope": "33S", "quadrupole_coupling_size_MHz": 14.1, "highest_NQR_line_MHz": 7.37}, "S2": {"Vzz_1e21_V_per_m2": -7.53, "asymmetry": 0.67, "isotope": "33S", "quadrupole_coupling_size_MHz": 12.6, "highest_NQR_line_MHz": 6.78}}}, "ground_state": {"method": "r²SCAN", "program": "dft", "energy_above_hull_meV_per_atom": 0, "magnetic_order": "antiferromagnetic"}, "notes_on_the_results": {"notes": ["The remaining notes are on the crystal's structure and ground state.", "Without a U, the gap in r²SCAN of a compound with moments on an open d shell can be several times too narrow."]}, "run_times": {"this_property": ["r²SCAN single point with electric field gradients (22 atoms, 90 k-points, spin-polarised): 48 s on 16 vCPUs (Intel Xeon)."]}}